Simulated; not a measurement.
{"formula": "Ba6PdCu", "space_group": "P-31c", "property": "surface energy and work function", "of": {"face": "(1 0 -1 1)", "terminations": ["Ba, with Ba at 1.50 Å, Ba at 1.99 Å and Pd at 2.79 Å beneath it as cut", "Ba, with Ba at 1.58 Å, Ba at 2.09 Å, Cu at 2.31 Å and Pd at 2.83 Å beneath it as cut"]}, "method": {"name": "r²SCAN on a slab", "program": "dft", "known_error": "In our r²SCAN tests on four faces of Fe and Ni, work functions were 0.25 to 1.0 eV too low, and Fe's mean surface energy matched measurement; other magnets' are untested."}, "notes": ["The slab was started in the crystal's magnetic order, and no other was tried at the face.", "The surface stress is rough: in our test on one face of a metal, it went from 0.8 to 1.9 N/m with the mesh and the thickness.", "The cut isn't flat, but goes round some atoms.", "The cut breaks 3.8 Ba–Cu (3.27 Å) bonds per nm², for the two new faces together.", "The slab's two sides differ, so its energy and stress are their means, and any pair of numbers is in the order of the terminations.", "The slab is bare and stoichiometric. A learned potential (PET-OMat) chose its cut and starting positions, from which r²SCAN relaxed it, with its middle held. A reconstruction may have been missed, and no other thickness was tried.", "The remaining notes are on the crystal's structure and ground state.", "r²SCAN can give a metal moments that are too large, or that the real one lacks, and can choose the wrong order."], "caution": "Some of these results are doubtful; see the notes after them.", "structure": {"cell": {"a": 7.938, "c": 15.184}, "sites": [["Ba", "12i", 0.0058, 0.3288, 0.123], ["Pd", "2b", 0, 0, 0], ["Cu", "2c", "1/3", "2/3", 0.25]], "relaxed_in": "r²SCAN", "starting_structure": "a calculated one from the Alexandria database", "slab": {"atoms": 32, "thickness_A": 12.5, "surface_cell": {"a": 7.94, "b": 17.13, "gamma": 76.6}}}, "values": {"mean_surface_energy_J_per_m2": 0.42, "work_function_eV": [2.28, 2.32], "mean_tensile_surface_stress_averaged_over_directions_N_per_m": 0.2, "outer_atoms_move_out_from_slab_middle_A": [{"Ba": -0.12}, {"Ba": -0.16}]}, "ground_state": {"method": "r²SCAN", "program": "dft", "energy_above_hull_meV_per_atom": 30, "magnetic_order": "ferromagnetic", "kind_of_order_is_decided_in_this_method": false}, "notes_on_the_results": {"notes": ["Another cut of this face gives 0.41 J/m², as the mean of its two sides.", "Another cut of this face, which the learned potential puts about as low or lower, wasn't calculated to the end or failed a check.", "The remaining notes are on the crystal's structure and ground state.", "The magnetic order is undecided, since no order with opposed spins was tried."]}, "run_times": {"this_property": ["The learned potential PET-OMat, first guess at the structure, which DFT may not use (16 atoms): 8 s on 4 vCPUs (AMD EPYC).", "The learned potential PET-OMat, screening and relaxations of candidate slabs, 3 runs (at most 96 atoms): from 29 s (1 face) to 5.2 min (14 faces) on 16 vCPUs, summing to 7.6 min.", "r²SCAN relaxation in a fixed cell, 6 runs (spin-polarised, cell with vacuum): from 2.4 min (16 atoms, 25 k-points, 4 steps) to 72 min (32 atoms, 15 k-points, 6 steps) on 16 vCPUs, summing to 2.2 h.", "r²SCAN relaxation in a fixed cell (64 atoms, 9 k-points, spin-polarised, cell with vacuum, 20 steps): 2.7 h on 32 vCPUs (Intel Xeon).", "r²SCAN single point, 12 runs (spin-polarised): from 71 s (16 atoms, 49 k-points, cell with vacuum) to 2.6 h (64 atoms, 16 k-points, cell with vacuum) on 16 vCPUs, summing to 5.8 h.", "Together these used 218 vCPU-hours.", "These runs were for 7 cuts of its faces together."]}}